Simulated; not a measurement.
{"material": "amorphous Si₁₄As₉Te₇₁S₆", "nominal_atomic_percent": {"As": 9.0, "S": 6.0, "Si": 14.0, "Te": 71.0}, "how_its_cells_were_made": "A learned potential (a NEP) cooled 6 melts of about 100 atoms (starting temperature 1200 K) at 0.7 K/ps, under 0.3 GPa, and another, PET-MAD, annealed them. VASP, in r²SCAN+rVV10 without spin, then relaxed each glass's atoms and volume at 0 K. The melts were cooled under a load, which was chosen to bring six trial glasses near their measured densities. So fast a quench leaves more disorder than a real glass has, and the composition may really crystallise or unmix.", "cell": "Number 6 of 6. One cell's values scatter about the glass's.", "atoms_in_the_cell": {"As": 10, "S": 6, "Si": 14, "Te": 72}, "structure": {"method": "A learned potential's quench, last relaxed in r²SCAN+rVV10 by our DFT code.", "cubic_cell_side_angstrom": 15.13, "positions_angstrom": {"As": [[4.52, 5.32, 4.47], [0.7, 7.04, 4.63], [9.53, 4.18, 3.33], [9.39, 12.93, 5.58], [6.37, 12.76, 8.16], [8.5, 11.73, 3.54], [2.55, 7.72, 12.56], [6.37, 11.77, 10.52], [13.46, 5.29, 1.56], [12.1, 6.82, 4.71]], "S": [[13.56, 8.67, 13.8], [1.93, 14.27, 14.16], [3.32, 11.18, 15.04], [5.16, 14.2, 0.31], [14.98, 11.5, 0.03], [10.12, 15.09, 2.53]], "Si": [[0.04, 13.21, 13.86], [11.76, 13.69, 2.73], [5.86, 5.91, 12.46], [9.14, 14.99, 4.44], [6.51, 2.32, 3.13], [14.03, 5.75, 5.6], [5.85, 14.29, 13.4], [14.97, 9.04, 5.61], [10.71, 9.4, 10.38], [3.24, 13.26, 0.37], [4.71, 10.47, 1.37], [13.64, 7.76, 11.83], [0.25, 9.84, 13.91], [7.52, 8.54, 14.75]], "Te": [[2.28, 2.47, 8.29], [0.57, 6.29, 11.59], [13.89, 14.92, 2.16], [11.91, 5.99, 11.65], [2.47, 3.91, 5.52], [14.63, 12.03, 7.96], [3.72, 2.65, 13.02], [9.61, 10.8, 8.56], [12.54, 8.88, 6.3], [8.1, 4.88, 12.6], [0.18, 10.65, 3.71], [14.25, 6.01, 8.1], [1.61, 10.15, 11.84], [1.21, 9.51, 7.71], [4.34, 5.04, 14.34], [11.98, 3.33, 2.59], [4.55, 11.69, 3.59], [14.3, 8.25, 2.53], [13.24, 14.71, 14.58], [6.28, 1.59, 12.89], [6.65, 3.94, 5.1], [14.29, 3.01, 8.22], [10.05, 1.7, 5.89], [4.27, 2.53, 2.0], [0.21, 0.16, 5.6], [4.7, 7.2, 6.3], [9.98, 8.34, 14.28], [8.15, 2.96, 1.34], [1.24, 12.64, 6.0], [10.92, 2.26, 11.78], [6.86, 10.05, 4.66], [11.94, 12.88, 5.11], [8.39, 14.62, 10.58], [7.06, 10.84, 0.53], [0.65, 4.36, 2.11], [12.82, 0.22, 11.27], [8.66, 7.62, 5.48], [2.02, 6.65, 7.37], [9.97, 10.5, 12.54], [4.43, 13.01, 11.75], [13.22, 9.47, 10.04], [8.15, 3.46, 9.96], [8.31, 13.78, 13.36], [13.62, 0.01, 7.68], [4.74, 9.78, 9.75], [10.5, 10.12, 3.08], [9.79, 7.11, 9.95], [5.96, 8.43, 12.77], [7.94, 8.57, 8.05], [2.46, 13.55, 2.71], [2.97, 1.45, 4.16], [11.34, 11.81, 1.06], [5.02, 1.56, 8.95], [11.19, 2.72, 14.54], [14.92, 12.91, 11.41], [2.0, 0.8, 10.66], [6.64, 15.1, 4.1], [10.8, 13.47, 10.0], [9.59, 6.7, 2.34], [4.21, 14.2, 7.98], [4.48, 5.46, 10.37], [15.04, 2.29, 11.65], [13.63, 3.19, 5.47], [3.98, 8.01, 1.54], [1.52, 7.88, 15.11], [7.94, 1.35, 7.77], [13.5, 4.25, 14.03], [0.69, 2.85, 14.68], [4.49, 11.02, 7.29], [6.94, 6.76, 1.36], [10.43, 5.5, 6.23], [6.56, 5.33, 8.57]]}}, "density": {"method": "The volume that VASP's r²SCAN+rVV10 gave after the learned potential's quench.", "known_error": "It was about 4% under the measured density in 32 chalcogenide glasses and films.", "g_per_cm3": 5.04}, "thermal_conductivity": {"method": "Calculated by the harmonic theory of Allen and Feldman, in r²SCAN+rVV10 without spin, by our plane-wave PAW DFT code. That relaxed the cell's atoms again at its volume, to 0.003 eV/Å, and found its force constants by perturbation theory, at 300 eV and Γ. They were interpolated to 4×4×4 wavevectors. The long-ranged forces of the Born charges are left out in this cell, where the filled and empty levels at that k-point, which may be a defect's, lie within 0.5 eV, and the levels there are smeared by 0.05 eV. A mode's diffusivity sums its couplings to the others by the heat flux, and we gave that sum's delta function a Gaussian's standard deviation of 0.3 meV, which is four spacings of the lower half of the modes. The modes have Bose–Einstein statistics, and the structure is frozen at every temperature. Anharmonicity, the long free paths of sound waves, any electrons' heat and a film's interfaces are left out.", "known_error": "It usually reads low, and it failed its check on changes. For about 35 chalcogenide glasses and films at room temperature, it gave a median of about 0.75 of the measured value, and 0.6 to 1.15 for eight in ten. Most bulk selenides read about 0.7, as did Ge₂Sb₂Te₅, the best-measured film, while one laboratory's films and two Te-rich glasses mostly read high. It followed the changes among bulk Ge–Ga–Se glasses, but among like tellurides it did worse than assuming none. Other temperatures are unchecked, and many such glasses soften or crystallise below 600 K.", "at_300_k_w_per_m_k": 0.124, "along_x_y_and_z_at_300_k_w_per_m_k": [0.13, 0.13, 0.112], "by_temperature_w_per_m_k": {"100 K": 0.118, "150 K": 0.122, "200 K": 0.123, "250 K": 0.124, "300 K": 0.124, "400 K": 0.125, "500 K": 0.125, "600 K": 0.125}}, "run_times": ["r²SCAN+rVV10 relaxation, perturbation theory and Allen–Feldman sums in our DFT code (102 atoms): 3,010 s on 16 vCPUs (AMD EPYC)."]}